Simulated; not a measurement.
{"formula": "In3AsP2", "space_group": "Cc", "property": "Pockels effect", "method": {"name": "r²SCAN perturbation theory for χ⁽²⁾, the Raman tensors and the Born charges, and r²SCAN+rVV10 finite displacements for the vibrations at Γ, in a clamped cell at 0 K and at low optical frequency", "program": "The DFT code, with our own scripts for combining those by Veithen, Gonze and Ghosez's formula", "known_error": "In our tests on three crystals whose gaps in r²SCAN are under 1.5 eV, CdSe's r was 0.9 times the measured one, GaAs's 1.4 times, and CuCl's had the wrong sign."}, "notes": ["r is in Voigt's notation, with x along a, y along b and z normal to both. Symmetry gives the entries that aren't listed, and all change sign in the inverted crystal.", "Each largest value is over all polarisations of the light and directions of the field. The field's sense, which isn't given, is the one that makes r positive, and its parts' signs follow that.", "A field E changes the refractive index n by −n³rE/2.", "The electrons' and the ions' parts are given for the six largest entries only."], "caution": "The crystal's structure or ground state is in some doubt; see the notes after the results.", "values": {"largest_r_pm_per_V": 3.15, "largest_n3r_pm_per_V": 107, "largest_n3r_over_the_permittivity_along_the_field_pm_per_V": 7.97, "of_the_largest_r": {"light_polarised": "at θ = 70° from z and φ = 120° from x", "field": "at θ = 71° from z and φ = 120° from x", "electrons_part_pm_per_V": 4.39, "ions_part_pm_per_V": -1.24, "clamped_permittivity_along_the_field": 13.4, "vibrations_that_give_most": [{"frequency_cm-1": 298, "part_pm_per_V": -0.42, "kinetic_energy": "88% on P and 12% on In"}, {"frequency_cm-1": 222, "part_pm_per_V": -0.18, "kinetic_energy": "72% on As and 28% on In"}, {"frequency_cm-1": 302, "part_pm_per_V": -0.14, "kinetic_energy": "88% on P and 12% on In"}]}, "r_pm_per_V": {"r33": 3.13, "r21": 2.21, "r62": 2.21, "r11": -2.2, "r42": -1.58, "r23": -1.58, "r51": -1.58, "r13": -1.57, "r31": 0.02, "r53": 0.01}, "electrons_parts_pm_per_V": {"r33": 4.4, "r21": 3.09, "r62": 3.09, "r11": -3.09, "r42": -2.2, "r23": -2.2}, "ions_parts_pm_per_V": {"r33": -1.27, "r21": -0.88, "r62": -0.88, "r11": 0.88, "r42": 0.62, "r23": 0.62}, "refractive_indices_for_light_polarised": {"at θ = 73° from z and φ = 0° from x": 3.238, "along b": 3.238, "at θ = 17° from z and φ = 180° from x": 3.239}}, "structure": {"cell": {"a": 7.286, "b": 12.624, "c": 7.284, "beta": 109.45}, "sites": [["In", "4a", 0, 0.083, 0], ["In", "4a", 0.0097, 0.2459, 0.5008], ["In", "4a", 0.0118, 0.4124, 0.0086], ["As", "4a", 0.3821, 0.0842, 0.1275], ["P", "4a", 0.3819, 0.2517, 0.6285], ["P", "4a", 0.3825, 0.417, 0.1282]], "relaxed_in": "r²SCAN+rVV10", "starting_structure": "a calculated one from the Alexandria database"}, "ground_state": {"method": "r²SCAN+rVV10", "program": "dft", "energy_above_hull_meV_per_atom": 2, "magnetic_order": "none"}, "notes_on_the_results": {"notes": ["The electrons' response keeps r²SCAN's own gap, which is about 0.8 eV on its k-mesh, though a mesh can miss the band edges. The cell is clamped, as above its acoustic resonances, so the part that a piezoelectric strain adds is left out.", "The product n³r is largest for about the same light and field as r.", "The ratio of n³r to the clamped permittivity along the field is largest for about the same light and field as r.", "The remaining notes are on the crystal's structure and ground state.", "At its size, the gap in r²SCAN+rVV10 is typically 20 to 40% too narrow, by our tests, and can be under half the real one."]}, "run_times": {"this_property": ["r²SCAN DFPT Raman tensors and χ⁽²⁾ with their ground state (12 atoms, 4×4×4 k-mesh, 6×6×6 k-mesh for the density and further k-points of its own for the field's response): 35 min on 16 vCPUs (AMD EPYC).", "r²SCAN+rVV10 finite-difference Γ-point phonons with their ground state (12 atoms, 5×5×5 k-mesh): 4.1 min on 16 vCPUs (AMD EPYC).", "r²SCAN DFPT permittivity and Born charges with their ground state (12 atoms, 5×5×5 k-mesh, further k-points of its own for the field's response): 3.8 min on 16 vCPUs (Intel Xeon).", "Together these used 11 vCPU-hours."]}}